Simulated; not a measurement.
{"formula": "SrSc2(SeO3)4", "space_group": "P-1", "property": "point defect", "of": {"defect": "interstitial O"}, "method": {"name": "HSE06 supercell at one k-point, with the atoms held where r²SCAN left them after a search in PBEsol, and corrected for its size", "program": "VASP 6.6.1, with our DFT code for the band gap and the permittivities, and pydefect 0.10.1 for the correction"}, "notes": ["Charges from 0 to −2 were calculated, in a supercell of 76 atoms whose images lie 10.6 Å apart. There, at one mean-value k-point, away from Γ, VASP relaxed nine defect structures with PBEsol, and then, with r²SCAN, the best at each charge that the defect held. A relaxation stops, often at its first step in the second functional, once it is predicted to gain under 4 meV more in the first or 8 meV in the second, and that gain is counted. One that runs out of steps may have up to 50 meV left. The size correction (after Kumagai and Oba) uses a static permittivity of 9 to 46 by axis.", "Only its likeliest places were calculated, so a lower one may have been missed. Only the nearest neighbours are listed, so longer bonds may be left out.", "The remaining notes are on the crystal's structure and ground state.", "The gap in r²SCAN is typically 20 to 30% too narrow, by our tests."], "caution": "Some of these results are doubtful; see the notes after them.", "structure": {"cell": {"a": 5.323, "b": 7.026, "c": 7.769, "alpha": 85.86, "beta": 89.14, "gamma": 84.6}, "sites": [["Sr", "1a", 0, 0, 0], ["Sc", "1b", 0, 0, 0.5], ["Sc", "1e", 0.5, 0.5, 0], ["Se", "2i", 0.0111, 0.5472, 0.7337], ["Se", "2i", 0.478, 0.1924, 0.6921], ["O", "2i", 0.023, 0.7098, 0.5642], ["O", "2i", 0.1489, 0.6528, 0.8983], ["O", "2i", 0.2365, 0.9385, 0.2835], ["O", "2i", 0.2837, 0.0168, 0.6795], ["O", "2i", 0.3016, 0.4285, 0.2198], ["O", "2i", 0.4161, 0.2388, 0.9029]], "relaxed_in": "r²SCAN", "starting_structure": "a guess, made by putting other elements into another crystal's structure, and relaxing or resizing it with learned potentials"}, "values": {"host_band_gap_eV": 5.63, "stable_charges": [0, -2], "further_charges_may_be_stable": true, "transition_levels": [{"charges": "0/-2", "above_valence_band_eV": 3.38, "below_conduction_band_eV": 2.24}]}, "ground_state": {"method": "r²SCAN", "program": "our DFT code", "energy_above_hull_meV_per_atom": 2, "magnetic_order": "none"}, "notes_on_the_results": {"notes": ["VASP then ran HSE06 on four of the defect's structures and on the perfect cell, with the atoms held. Those are the states that were stable in r²SCAN or might become so, and the hybrid hasn't tested any other charge. The valence-band top is the perfect cell's highest level, moved by r²SCAN's step from its k-point to the true top, and the gap of 5.6 eV is HSE06's by our DFT code.", "As the Fermi level rises through the gap, the defect's charge goes from 0 to −2. (0/−2) lies 3.38 eV above the valence-band top and 2.24 eV below the conduction-band bottom. It takes more than one electron at once (negative U), and there the charge −1 lies 0.65 eV higher. No positive state was found to be stable in the gap.", "Counting from the valence-band top, the study from r²SCAN's energies, in the same gap, has (0/−2) at 3.17 eV.", "At a charge of −2, it has 1 Se at 1.65 Å, and 2 O atoms have moved 1.0 to 1.1 Å off their sites. At a charge of 0, it has 1 Se at 1.61 Å.", "No run was made at a positive charge, since the search stops where PBEsol shows no level of the defect's own for more holes, so such a state isn't ruled out.", "HSE06 often makes so wide a gap too narrow, by a few tenths of an eV or, in the widest, by over 2 eV, so levels may lie further from one edge or both than is given, and one just inside the true gap may be missed."], "on_the_method": {"known_error": "This sort of defect wasn't checked systematically, but donors' levels deeper than 0.1 eV were 0.3 eV from measured ones on average, and anion vacancies' 0.5 eV."}}, "run_times": {"this_property": ["Our DFT code, r²SCAN single point (19 atoms, 36 k-points): 10 s on 4 vCPUs (Intel Xeon).", "Our DFT code, HSE06 single point with band energies (19 atoms, 24 k-points, bands at 4 k-points): 1.9 min on 16 vCPUs (AMD EPYC).", "Our DFT code, r²SCAN single point with band energies (19 atoms, 64 k-points, bands at 4 k-points): 9 s on 16 vCPUs (AMD EPYC).", "Our DFT code, r²SCAN DFPT Γ-point phonons, permittivity and Born charges with their ground state (19 atoms, 36 k-points, further k-points of its own for the field's response): 46 s on 16 vCPUs (AMD EPYC).", "pydefect, finite-size charge corrections, 18 runs: 2 to 7 s each on 4 vCPUs (AMD EPYC), summing to 70 s.", "Its runs, timed or not, include those on the perfect crystal, and the semilocal search for the defect's structures."]}}